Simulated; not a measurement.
{"material": "amorphous Si₀.₇Lu₀.₃O₁.₈₅ on 4H-SiC", "family": "amorphous insulators on GaN and silicon carbide", "design": {"channel": "4H-SiC", "host": "Si", "guest": "Lu", "share": 0.3, "nitrogen": 0}, "what": "one cell of amorphous Si₀.₇Lu₀.₃O₁.₈₅", "formula": "Lu12O74Si28", "method": "Quenched from the melt with the learned potential PET-MAD, which also gave the vibrations, and relaxed with its cell in r²SCAN (our DFT code). The gap with vibrations is from one snapshot, so its difference from the gap at rest is noisy. A gap is at Γ. It passes over one filled level for every 20 anions, and up to as many empty ones that are spread over fewer than ten atoms. The optical permittivity is from r²SCAN in VASP.", "check_against_measurements": {"summary": "Barriers for holes were compared with 18 photoemission values from three groups, mostly of simple oxides on GaN. A change of insulator within one group's values was 0.63 eV off, against 1.03 eV for predicting no change, but among the metal oxides alone it was hardly better than predicting no change. Barriers for electrons failed the same check (1.6 eV off, no better than no change), and oxynitrides, the interface's own dipole and the other properties are unchecked.", "properties": {"barrier for holes": {"bar": "missed, with an error in a change of 0.63 eV, where 0.5 was allowed and predicting no change gives 1.03", "least_change_taken_as_resolved": "0.65 eV"}}, "failed": {"barrier for electrons": "an error in a change of 1.63 eV, against a bar of 0.50 and 1.60 for predicting no change"}}, "known_limit": "Against 12 measured cases on GaN and SiC, ten of this method's conduction edges were within about 0.8 eV, as often high as low. MgO's was about 3 eV too low, and that of an oxide of Al and Ti 1.5 eV too high. So a change in the barrier for electrons between insulators was no better than predicting none.", "caveats": ["By our own rule, a cell is partly crystallised if its cations' strongest Bragg peak is over half a perfect crystal's. Glassy ones have 0.15 to 0.4 of it, and some lie between.", "The hybrid's gaps of these glasses can miss those of real films by about 2 eV either way. Silica's is 9.9 eV against a measured 8.9 (Afanas'ev and Stesmans, 2000), and MgO's barriers on GaN are 2.3 eV for holes and 0.1 for electrons, against a measured 1.2 and 2.8 (Supardan and colleagues, 2019)."], "quench_ps": 13.8, "partly_crystallised": false, "density_g_cm3": 3.969, "optical_permittivity_zz": 2.454, "gap_ev": {"r2scan": 4.773, "hse06": 5.873, "dielectric_dependent_pbe0": 8.157, "dielectric_dependent_pbe0_with_vibrations": 7.856}, "cations": {"Lu": {"anions_around": 6.25, "median_bond_angstrom": 2.26}, "Si": {"anions_around": 4.036, "median_bond_angstrom": 1.625}}, "largest_force_left_ev_angstrom": 0.058, "structure_from_learned_potential": {"lattice_angstrom": [[11.931, 0.0, 0.0], [0.0, 11.931, 0.0], [0.0, 0.0, 11.931]], "sites_fractional": [["O", 0.9288, 0.1973, 0.4359], ["O", 0.4083, 0.7215, 0.9395], ["O", 0.0009, 0.7832, 0.8269], ["Si", 0.3023, 0.3813, 0.2856], ["O", 0.7208, 0.8988, 0.4056], ["Si", 0.5225, 0.9633, 0.0234], ["Si", 0.817, 0.5009, 0.5703], ["O", 0.8004, 0.5127, 0.8851], ["Si", 0.6248, 0.6328, 0.1501], ["O", 0.662, 0.2863, 0.9338], ["O", 0.9471, 0.775, 0.4118], ["O", 0.3351, 0.2383, 0.5808], ["O", 0.9119, 0.9283, 0.975], ["O", 0.9733, 0.0978, 0.6457], ["O", 0.8311, 0.3764, 0.5225], ["Si", 0.9667, 0.2856, 0.9394], ["Lu", 0.0027, 0.9852, 0.1317], ["Si", 0.1635, 0.7058, 0.0622], ["O", 0.1386, 0.8771, 0.6917], ["Si", 0.3356, 0.3534, 0.0399], ["O", 0.8201, 0.9953, 0.1665], ["Lu", 0.7493, 0.8592, 0.0493], ["Lu", 0.761, 0.7432, 0.3682], ["Si", 0.0818, 0.7579, 0.7192], ["O", 0.4946, 0.8556, 0.6072], ["O", 0.6659, 0.5921, 0.0271], ["O", 0.4347, 0.8801, 0.0879], ["O", 0.2518, 0.4464, 0.9973], ["Si", 0.4052, 0.7487, 0.0738], ["O", 0.0547, 0.9036, 0.269], ["O", 0.9709, 0.9847, 0.454], ["O", 0.3676, 0.3575, 0.1702], ["Lu", 0.5286, 0.7947, 0.7762], ["O", 0.6156, 0.9858, 0.1271], ["O", 0.1742, 0.108, 0.4769], ["O", 0.2827, 0.2324, 0.9931], ["Si", 0.4877, 0.9897, 0.5961], ["O", 0.0805, 0.6149, 0.1184], ["Lu", 0.1828, 0.4902, 0.8468], ["O", 0.0082, 0.5411, 0.8654], ["O", 0.0806, 0.5976, 0.4345], ["Lu", 0.4415, 0.4694, 0.7046], ["O", 0.9845, 0.3775, 0.3548], ["O", 0.2018, 0.6717, 0.936], ["O", 0.8615, 0.2134, 0.9902], ["Si", 0.3699, 0.5443, 0.4669], ["Si", 0.2751, 0.1145, 0.5619], ["Lu", 0.9255, 0.5445, 0.0388], ["Lu", 0.1266, 0.255, 0.3901], ["O", 0.1709, 0.3984, 0.255], ["O", 0.5865, 0.4785, 0.8489], ["O", 0.2443, 0.0949, 0.695], ["Si", 0.6764, 0.5761, 0.8915], ["O", 0.775, 0.3478, 0.3167], ["Si", 0.7062, 0.0664, 0.1935], ["Si", 0.9183, 0.0867, 0.5249], ["O", 0.0691, 0.201, 0.9053], ["O", 0.7829, 0.0738, 0.5276], ["O", 0.3145, 0.4608, 0.5644], ["O", 0.9253, 0.3411, 0.82], ["O", 0.6355, 0.6885, 0.4686], ["O", 0.1309, 0.3354, 0.544], ["O", 0.4683, 0.0675, 0.9639], ["O", 0.5735, 0.0419, 0.5064], ["Si", 0.3026, 0.6933, 0.838], ["Lu", 0.3819, 0.1343, 0.8236], ["O", 0.669, 0.6916, 0.8303], ["O", 0.0018, 0.7109, 0.6202], ["O", 0.6895, 0.5219, 0.604], ["O", 0.6581, 0.5286, 0.2348], ["O", 0.4944, 0.6696, 0.1428], ["Si", 0.8765, 0.3217, 0.4079], ["O", 0.7021, 0.7401, 0.1882], ["Lu", 0.096, 0.0382, 0.7561], ["O", 0.8944, 0.5105, 0.6792], ["Si", 0.7683, 0.4459, 0.2231], ["O", 0.3009, 0.2772, 0.3669], ["O", 0.6841, 0.0928, 0.323], ["Si", 0.1733, 0.1478, 0.9866], ["O", 0.521, 0.6367, 0.6717], ["O", 0.9991, 0.3819, 0.0254], ["O", 0.4628, 0.362, 0.9915], ["O", 0.5007, 0.5119, 0.5044], ["O", 0.8769, 0.5297, 0.2169], ["Si", 0.7461, 0.2673, 0.0376], ["O", 0.0822, 0.8182, 0.0375], ["O", 0.8784, 0.7228, 0.0074], ["Si", 0.5509, 0.3502, 0.8922], ["O", 0.3457, 0.5657, 0.8102], ["Si", 0.2481, 0.3442, 0.6035], ["O", 0.2152, 0.0504, 0.9035], ["O", 0.2795, 0.7313, 0.1269], ["O", 0.7679, 0.3888, 0.0979], ["O", 0.3473, 0.7938, 0.7586], ["O", 0.3467, 0.4995, 0.342], ["Si", 0.9698, 0.8077, 0.9541], ["Si", 0.9074, 0.4748, 0.806], ["Si", 0.9872, 0.6698, 0.4929], ["Lu", 0.2953, 0.8193, 0.5743], ["O", 0.1149, 0.1144, 0.1021], ["Lu", 0.0566, 0.5211, 0.2816], ["O", 0.4845, 0.301, 0.7857], ["O", 0.6038, 0.8858, 0.942], ["O", 0.1816, 0.6674, 0.7392], ["O", 0.8626, 0.6006, 0.4859], ["O", 0.4879, 0.0401, 0.7209], ["O", 0.3609, 0.0071, 0.5379], ["Si", 0.0449, 0.8841, 0.4011], ["Si", 0.6906, 0.0232, 0.4422], ["O", 0.6972, 0.1854, 0.1305], ["O", 0.2519, 0.3668, 0.7383], ["Si", 0.5883, 0.6043, 0.5581], ["O", 0.3412, 0.6705, 0.4936], ["O", 0.1533, 0.8428, 0.4656]]}, "structure_after_r2scan": {"lattice_angstrom": [[11.94, 0.2, -0.232], [0.2, 11.942, -0.086], [-0.232, -0.086, 11.95]], "sites_fractional": [["O", 0.9283, 0.1939, 0.4253], ["O", 0.4039, 0.7261, 0.9366], ["O", 0.9957, 0.7879, 0.82], ["Si", 0.3061, 0.3709, 0.2896], ["O", 0.7226, 0.8958, 0.4159], ["Si", 0.5181, 0.969, 0.0187], ["Si", 0.8222, 0.5004, 0.568], ["O", 0.8025, 0.5151, 0.8858], ["Si", 0.6285, 0.6431, 0.1488], ["O", 0.6674, 0.2797, 0.9331], ["O", 0.9442, 0.7697, 0.4046], ["O", 0.3281, 0.2306, 0.5895], ["O", 0.9067, 0.9357, 0.969], ["O", 0.978, 0.1054, 0.6392], ["O", 0.8495, 0.3777, 0.5194], ["Si", 0.9692, 0.2928, 0.9526], ["Lu", 0.0018, 0.9885, 0.1272], ["Si", 0.1649, 0.7098, 0.0609], ["O", 0.1338, 0.8741, 0.6889], ["Si", 0.346, 0.3494, 0.0507], ["O", 0.8187, 0.9944, 0.1667], ["Lu", 0.7482, 0.8636, 0.0472], ["Lu", 0.754, 0.7382, 0.3707], ["Si", 0.0777, 0.7574, 0.716], ["O", 0.4952, 0.8556, 0.6103], ["O", 0.6777, 0.5978, 0.0314], ["O", 0.4313, 0.8897, 0.0815], ["O", 0.2635, 0.4456, 0.0039], ["Si", 0.4036, 0.7585, 0.0696], ["O", 0.0448, 0.9012, 0.2656], ["O", 0.9653, 0.98, 0.4535], ["O", 0.3818, 0.3563, 0.1817], ["Lu", 0.5241, 0.7928, 0.7783], ["O", 0.6136, 0.9939, 0.1214], ["O", 0.1713, 0.1027, 0.4701], ["O", 0.288, 0.2304, 0.0104], ["Si", 0.4888, 0.9893, 0.5939], ["O", 0.0851, 0.6218, 0.1184], ["Lu", 0.186, 0.4872, 0.8537], ["O", 0.0099, 0.5405, 0.871], ["O", 0.0773, 0.5876, 0.4308], ["Lu", 0.452, 0.4741, 0.7067], ["O", 0.9878, 0.3702, 0.3415], ["O", 0.2031, 0.6704, 0.937], ["O", 0.8703, 0.2175, 0.0028], ["Si", 0.3601, 0.5369, 0.4765], ["Si", 0.272, 0.1084, 0.5587], ["Lu", 0.9246, 0.5569, 0.0394], ["Lu", 0.1311, 0.2485, 0.3796], ["O", 0.1755, 0.3823, 0.2463], ["O", 0.5867, 0.4776, 0.8611], ["O", 0.2425, 0.0802, 0.6879], ["Si", 0.6773, 0.5757, 0.8964], ["O", 0.7758, 0.3584, 0.3164], ["Si", 0.7051, 0.0681, 0.1941], ["Si", 0.9186, 0.0897, 0.5187], ["O", 0.0748, 0.2112, 0.9204], ["O", 0.7835, 0.0815, 0.525], ["O", 0.3143, 0.4536, 0.5757], ["O", 0.9251, 0.3418, 0.8296], ["O", 0.625, 0.6819, 0.4623], ["O", 0.1318, 0.3365, 0.5317], ["O", 0.4652, 0.0734, 0.9555], ["O", 0.5746, 0.039, 0.5086], ["Si", 0.2984, 0.6904, 0.8351], ["Lu", 0.3769, 0.142, 0.814], ["O", 0.665, 0.6904, 0.8358], ["O", 0.0, 0.7094, 0.614], ["O", 0.6926, 0.516, 0.5939], ["O", 0.6621, 0.5421, 0.2372], ["O", 0.4974, 0.6785, 0.1367], ["Si", 0.8829, 0.3228, 0.4013], ["O", 0.703, 0.7505, 0.187], ["Lu", 0.0964, 0.0375, 0.7544], ["O", 0.8954, 0.5107, 0.6827], ["Si", 0.7703, 0.4539, 0.2215], ["O", 0.3079, 0.2667, 0.3694], ["O", 0.6784, 0.0874, 0.323], ["Si", 0.1806, 0.1484, 0.9948], ["O", 0.5279, 0.6346, 0.6707], ["O", 0.9961, 0.3916, 0.039], ["O", 0.4717, 0.3524, 0.0015], ["O", 0.4946, 0.5066, 0.5084], ["O", 0.8783, 0.5346, 0.215], ["Si", 0.7499, 0.2677, 0.0429], ["O", 0.0809, 0.8228, 0.032], ["O", 0.879, 0.7314, 0.9998], ["Si", 0.5528, 0.348, 0.8991], ["O", 0.3457, 0.5614, 0.8106], ["Si", 0.2422, 0.3412, 0.6079], ["O", 0.2189, 0.0583, 0.9006], ["O", 0.2816, 0.742, 0.1249], ["O", 0.761, 0.3926, 0.0987], ["O", 0.3428, 0.7856, 0.7523], ["O", 0.3311, 0.4921, 0.3522], ["Si", 0.9666, 0.8147, 0.9467], ["Si", 0.9094, 0.4749, 0.8095], ["Si", 0.9858, 0.6651, 0.487], ["Lu", 0.2918, 0.8215, 0.5723], ["O", 0.1253, 0.1055, 0.106], ["Lu", 0.0622, 0.5127, 0.2735], ["O", 0.4823, 0.3066, 0.7897], ["O", 0.5975, 0.8861, 0.9406], ["O", 0.1763, 0.6643, 0.7424], ["O", 0.8609, 0.6004, 0.4846], ["O", 0.4857, 0.0471, 0.7157], ["O", 0.3621, 0.0047, 0.5297], ["Si", 0.0368, 0.8788, 0.3966], ["Si", 0.6901, 0.0227, 0.444], ["O", 0.7043, 0.189, 0.1362], ["O", 0.2329, 0.3559, 0.7423], ["Si", 0.5862, 0.5998, 0.5538], ["O", 0.3311, 0.6637, 0.504], ["O", 0.1482, 0.8368, 0.4614]]}, "run_times": ["r²SCAN and HSE06 on the channel's crystal in our DFT code (8 atoms): 8 s on 16 vCPUs (Intel Xeon).", "melt, quench and vibrations of the glass with PET-MAD, 6 runs (114 atoms): 1,814 to 2,369 s each on 4 vCPUs (AMD EPYC).", "r²SCAN relaxation of the glass in our DFT code, 6 runs (114 atoms): 344 to 899 s each on 16 vCPUs (Intel Xeon).", "levels of the glass in our DFT code, once with HSE06 and twice with dielectric-dependent PBE0, 6 runs (114 atoms): 477 to 920 s each on 16 vCPUs (Intel Xeon).", "melt and quench of the insulator on the channel with PET-MAD, 10 runs (277 atoms): 853 to 2,072 s each on 16 vCPUs (AMD EPYC, Intel Xeon).", "r²SCAN relaxation of the stack in our DFT code, 10 runs (373 atoms): 200 to 571 s each on 16 vCPUs (Intel Xeon)."]}